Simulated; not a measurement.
{"formula": "Cs2PbTa6Cl18", "space_group": "R-3", "property": "refractive index and optical absorption", "method": {"name": "r²SCAN by independent particles, moved to HSE06's gap, without excitons, local fields, phonons or spin–orbit coupling", "program": "dft", "known_error": "In our tests on 54 crystals with direct gaps over 1.2 eV, it missed the refractive index measured below the gap by 3% on average, while Abbe numbers were about a quarter too high, and absorption near the edge was often only half the measured."}, "notes": ["If p, d or f levels of Pb form a band edge, spin–orbit coupling mixes them, which can brighten a weak or forbidden transition, though not one that parity forbids.", "The onsets share the error of HSE06's gap. We have no test on such crystals, and in our tests on other compounds of early transition metals HSE06 was usually wider than the measured gap, mostly an edge of absorption, by 0.4 to 1.0 eV.", "In our tests on five halides of Tl or Pb, HSE06's gap with the coupling was 0.4 to 1.0 eV narrower than the measured one.", "Coordinates of k are in the reciprocal axes of the conventional cell.", "The remaining notes are on the crystal's structure and ground state.", "Without spin–orbit coupling, the gap in r²SCAN of a compound of Pb, Bi or Po can be far wider than the real one, as it is in PbTe and Bi₂Te₃.", "With spin–orbit coupling a gap in r²SCAN is usually too narrow, so it needn't be nearer the real one than the gap without."], "caution": "Some of these results are doubtful; see the notes after them.", "values": {"refractive_index_at_long_wavelengths": 2.33, "electronic_permittivity": 5.42, "refractive_index_at_589_nm": 3.97, "refractive_index_at_589_nm_by_polarisation": {"across c": 3.93, "along c": 4.08}, "birefringence_at_long_wavelengths": 0.001, "birefringence_at_589_nm": 0.149, "abbe_number": null, "onset_of_direct_absorption_at_1_per_μm_eV": 2.01, "onset_above_band_gap_eV": 0.05, "onset_of_direct_absorption_at_10_per_μm_eV": 2.04, "direct_absorption_at_589_nm_per_μm": 37, "efficiency_of_an_ideal_solar_cell_0.5_μm_thick_by_direct_absorption_percent": 10.9}, "structure": {"cell": {"a": 9.58, "c": 26.344}, "sites": [["Cs", "6c", 0, 0, 0.276], ["Pb", "3a", 0, 0, 0], ["Ta", "18f", 0.036, 0.1891, 0.5446], ["Cl", "18f", 0.0196, 0.2578, 0.936], ["Cl", "18f", 0.0426, 0.2263, 0.3932], ["Cl", "18f", 0.0637, 0.259, 0.1661]], "relaxed_in": "r²SCAN", "starting_structure": "a measured one from the Crystallography Open Database"}, "ground_state": {"method": "r²SCAN", "program": "dft", "energy_above_hull_meV_per_atom": 0, "magnetic_order": "none"}, "notes_on_the_results": {"notes": ["Every transition is moved up by 0.42 eV, which makes the least direct gap 2.01 eV, as in HSE06. The band gap in HSE06 is 1.96 eV, and without phonons nothing is absorbed between the two.", "The transition across r²SCAN's least direct gap, at a point near k = (0, 0.19, 1.17), is weak: its Kane energy 2|p|²/m is 0.19 eV, as a mean over polarisations (0.24 across c and 0.11 along c). The first transition at that point whose mean Kane energy is 1 eV or more lies 1.55 eV higher. But absorption is strong just above that gap, so the transition across the least direct gap doesn't describe the edge.", "Up to 9 eV, the mean ε₂, smoothed by 0.1 eV, has 5 peaks, of which the lowest in energy and the most prominent are 9.1 at 2.1 eV, 7.9 at 3.6 eV, 8.8 at 5.7 eV and 4.9 at 7.0 eV.", "Light of 589 nm lies above the direct gap, so the index there is the real part of a complex one, which we haven't tested and which can change fast with the wavelength. The mean index doesn't rise from 656 nm to 486, where it is 2.97 and 1.94, so it has no Abbe number.", "Sunlight (AM1.5G) offers 15.5 mA/cm² above the band gap of 1.96 eV, of which a film 500 nm thick on a mirror, with no reflection at its front, absorbs 7.2. With only the radiative loss of a perfect absorber with that gap, a film's efficiency would be 10.9%.", "Spin–orbit coupling, which is left out, narrows the least direct gap by 0.18 eV, and may move the onsets by as much."]}, "run_times": {"this_property": ["HSE06 single point with band energies (27 atoms, 16 k-points, bands at 4 k-points): 53 s on 16 vCPUs (AMD EPYC).", "r²SCAN single point with independent-particle optics, 2 runs (27 atoms, 3×3×3 k-mesh): 43 s (1 k-point for the optics, 78 empty bands) and 23 min (156 empty bands, k·p interpolation between the k-points) on 4 vCPUs (AMD EPYC).", "Together these used 1.8 vCPU-hours."]}}